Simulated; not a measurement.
{"formula": "KLu2F7", "space_group": "Cmmm", "property": "relaxed structure and formation energy", "method": {"name": "r²SCAN", "program": "dft", "known_error": "On oxides and halides in our tests, it missed measured formation enthalpies by 0.07 eV per atom and volumes by 1% on average. Its competing phases and elements may have used any of our builds. Put on one zero, their energies agreed within 0.13 meV per atom in nine of ten, but about one magnetic run in fifty ended in another state."}, "notes": ["A learned potential took the relaxation's first steps, and DFT finished it. No distortion of lower symmetry was looked for, except any that an order of spins or orbitals brings, so the crystal may be unstable against one.", "The hull is built from a list of measured and predicted phases of these elements, in the same method. Most of those were relaxed by a learned potential and then loosely by DFT, which in a few left the potential's cell as it was.", "A label such as F1 counts that element's sites, in the structure's order.", "The formation energy is relative to bcc K, hcp Lu (ferromagnetic in r²SCAN, unlike the real metal; the moments lower that metal by about 25 meV per Lu atom) and F₂ molecules.", "r²SCAN puts Lu's filled 4f levels above fluorine's 2p band, so a fluoride's gap can be too narrow in r²SCAN. In our tests two Lu fluorides' gaps lay 1.2 to 1.3 eV under those with Y in place of Lu, against 0.2 to 0.3 in HSE06.", "The gap of a halide in r²SCAN is typically 25 to 35% too narrow, by our tests."], "values": {"formation_energy_eV_per_atom": -4.126, "energy_above_hull_meV_per_atom": 33, "cohesive_energy_eV_per_atom": 5.69, "band_gap_eV": 6.61, "gap_is_direct": false, "least_direct_gap_eV": 6.62, "density_g_per_cm3": 5.4, "volume_Å3_per_atom": 16.06, "magnetic_order": "none", "dimensions_of_bonding": 3, "is_polar": false, "nearest_neighbours_Å": {"Lu–F": 2.13, "K–F": 2.95}, "neighbours": {"K": "10 F (8 at 2.95 and 2 at 3.18 Å)", "Lu": "7 F (2 at 2.13, 1 at 2.14 and 4 at 2.21 Å) [LuF₇ pentagonal bipyramid]", "F1": "2 Lu at 2.14 Å (180° apart)", "F2": "2 Lu at 2.13 Å (170° apart) and 1 K at 3.18 Å", "F3": "2 Lu at 2.21 Å (111° apart) and 2 K at 2.95 Å"}, "shortest_distances_of_other_pairs_Å": {"Lu–Lu": 3.64, "K–Lu": 3.98}, "lowest_mixture_of_other_formulas": [{"formula": "KLu3F10", "space_group": "Fm-3m", "share_of_atoms": 0.84, "formation_energy_eV_per_atom": -4.237, "structure_is_from": "the Materials Project"}, {"formula": "K2LuF5", "space_group": "Pnma", "share_of_atoms": 0.16, "formation_energy_eV_per_atom": -3.738, "structure_is_from": "the Materials Project"}], "energy_above_that_mixture_meV_per_atom": 31}, "structure": {"cell": {"a": 6.867, "b": 11.006, "c": 4.25}, "sites": [["K", "2a", 0, 0, 0], ["Lu", "4j", 0, 0.3056, 0.5], ["F", "2c", 0.5, 0, 0.5], ["F", "4i", 0, 0.2889, 0], ["F", "8q", 0.1895, 0.1429, 0.5]], "relaxed_in": "r²SCAN", "before_relaxation": {"source": "a calculated one, made by putting other elements into a structure from the Materials Project or the Crystallography Open Database and relaxing it with the learned potential PET-OMat", "space_group": "Cmmm", "cell": {"a": 6.868, "b": 11.057, "c": 4.253}, "sites": [["K", "2a", 0, 0, 0], ["Lu", "4j", 0, 0.3066, 0.5], ["F", "2c", 0.5, 0, 0.5], ["F", "4i", 0, 0.2957, 0], ["F", "8q", 0.1892, 0.1446, 0.5]]}}, "notes_on_the_results": {"notes": ["Through its 7 F, Lu shares edges with 2 Lu, and corners with 3 Lu. That count leaves out K.", "The crystal lies 33 meV per atom above another structure of this formula, one built by analogy with a form of KTm₂F₇, in space group C2/m. That structure has a formation energy of −4.159 eV per atom and 13.3 Å³ per atom, and is listed with 40 atoms in its primitive cell. On its own mesh of k-points, that structure's gap is 7.2 eV in r²SCAN.", "The KLu₃F₁₀ in the mixture lies 2 meV per atom below a measured form, which is in space group P6_3mc (COD 2107300).", "The relaxed crystal is itself among the listed phases, one built by analogy with a form of KSc₂F₇.", "No moments survive from a start with parallel spins.", "The band gap is indirect, from the zone-boundary point k = (0, 1, 0) to Γ. The least direct gap lies at Γ. Here k is in the reciprocal axes of the conventional cell."]}, "run_times": {"relaxation_and_ground_state": ["r²SCAN single point, 2 runs (10 atoms): 7 s (252 k-points) and 15 s (72 k-points, spin-polarised) on 4 vCPUs.", "r²SCAN relaxation (10 atoms, 72 k-points, 6 steps): 3 s on one H100 GPU.", "r²SCAN single point with band energies, 2 runs (10 atoms, 60 k-points): 8 s (bands at 8 k-points) and 11 s (bands at 86 k-points) on 4 vCPUs.", "Together these used 2.7 vCPU-minutes and 3 s of an H100."]}}